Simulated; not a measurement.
{"formula": "Cs2KCdF6", "space_group": "Fm-3m", "property": "magnetocrystalline anisotropy and orbital moments", "method": {"name": "r²SCAN with spin–orbit coupling, by second variation with a local stand-in for r²SCAN's exchange–correlation kernel in the spins' response", "program": "dft", "known_error": "On 20 ferromagnetic metals in our tests, given their measured structures and orders, it had the measured easy direction for 15 and the anisotropy constant within a factor of two for 10, but another order can reverse its sign."}, "notes": ["These values belong to the calculated collinear order, which may well not be the real one, and another order would have others.", "The finest k-mesh has 1,728 points, with 116 empty bands and a smearing of 0.1 eV.", "By its cubic symmetry the crystal has no anisotropy of second order.", "The remaining notes are on the crystal's structure and ground state.", "Without a U, r²SCAN can turn an insulating oxide or halide with moments into a metal.", "r²SCAN can give a metal moments that are too large, or that the real one lacks, and can choose the wrong order."], "caution": "The crystal's structure or ground state is in some doubt; see the notes after the results.", "values": {"anisotropy_constant_MJ_per_m3": null}, "structure": {"cell": {"a": 9.291}, "sites": [["Cs", "8c", 0.25, 0.25, 0.25], ["K", "4a", 0, 0, 0], ["Cd", "4b", 0.5, 0.5, 0.5], ["F", "24e", 0.2706, 0, 0]], "relaxed_in": "r²SCAN", "starting_structure": "a calculated one from the Alexandria database"}, "ground_state": {"method": "r²SCAN", "program": "dft", "energy_above_hull_meV_per_atom": 0, "magnetic_order": "ferromagnetic", "kind_of_order_is_decided_in_this_method": false}, "notes_on_the_results": {"notes": ["The cell in which it was calculated lacks the crystal's cubic symmetry, so the constant below is only that cell's error, and isn't given as a value.", "None of the figures below is given as a value, since it is an oxide or a halide that comes out as a metal, which is often false and then spoils the anisotropy.", "Spin–orbit coupling is added to the collinear state by second variation. In r²SCAN the spin moments within atomic spheres are Cd 0.20, F 0.14 μB. The net spin moment gives μ₀M = 0.06 T.", "The easiest direction comes out as [0 1 −1]. Spins along [011] cost 0.0000 meV per magnetic atom more, and along a, the hardest, 0.0009. The barrier between the first two is K = 0.0000 MJ/m³.", "Orbital moments within atomic spheres, in second variation, with the spins along [0 1 −1] and then along [011], and positive where parallel to the atom's spin: Cd 0.027 and 0.027 μB.", "The remaining notes are on the crystal's structure and ground state.", "The crystal's relaxation began in space group C2/m with 10 atoms in the primitive cell, and ended within 0.03 Å of the higher symmetry of space group Fm-3m.", "The magnetic order is undecided, since the lowest states are too close to rank with confidence."]}, "run_times": {"this_property": ["r²SCAN single point with force-theorem magnetic anisotropy, 2 runs (10 atoms, 6×6×6 k-mesh, spin-polarised): 80 s and 4.2 min (12×12×12 k-mesh for the non-self-consistent bands) on 16 vCPUs (Intel Xeon).", "pymatgen, Ewald sums of magnetic dipoles: 1 s on 4 vCPUs (Intel Xeon).", "Together these used 88 vCPU-minutes."]}}